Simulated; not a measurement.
{"formula": "Sc2Pt4AlGe", "space_group": "Amm2", "property": "plasma frequency and Fermi velocity", "method": {"name": "r²SCAN", "program": "The DFT code and BoltzTraP2 26.3.1", "known_error": "In our tests on 28 metals, its plasma frequencies missed the measured ones by 13% in the median and were mostly too high, most of all in the magnets Fe and FeSn, at 1.7 and 2.6 times the measured."}, "notes": ["BoltzTraP2 interpolated the bands from 700 irreducible k-points. The sums over the Fermi surface are at 300 K, without spin–orbit coupling. The plasma frequency is Drude's, unscreened. All electrons are taken to have one mean free path λ, which isn't calculated. Correlations that make electrons heavier are left out."], "structure": {"cell": {"a": 7.167, "b": 3.541, "c": 10.404}, "sites": [["Sc", "2a", 0, 0, 0], ["Sc", "2b", 0.5, 0, 0.0759], ["Pt", "4c", 0.2007, 0, 0.671], ["Pt", "4c", 0.2962, 0, 0.409], ["Al", "2a", 0, 0, 0.2769], ["Ge", "2b", 0.5, 0, 0.7983]], "relaxed_in": "r²SCAN", "starting_structure": "a calculated one from the Open Quantum Materials Database"}, "values": {"plasma_frequency_eV": 3.45, "rms_fermi_velocity_1e5_m_per_s": 5.11, "resistivity_times_mean_free_path_1e-16_ohm_m2": 23.0, "lowest_plasma_frequency_eV": 2.22, "highest_plasma_frequency_eV": 4.78, "resistivity_times_mean_free_path_along_best_axis_1e-16_ohm_m2": 12.4, "resistivity_times_mean_free_path_along_worst_axis_1e-16_ohm_m2": 47.1}, "ground_state": {"method": "r²SCAN", "program": "dft", "energy_above_hull_meV_per_atom": 43, "magnetic_order": "none"}, "notes_on_the_results": {"notes": ["The plasma frequency is 4.78 eV along b, 2.82 along c and 2.22 along a, with a root mean square of 3.45. On their own k-mesh, these sums have 0.29 states per eV and atom at the Fermi level.", "The resistivity times λ is 12.4 × 10⁻¹⁶ Ω m² along b, 34.4 along c and 47.1 along a, with a harmonic mean of 23.0."]}, "run_times": {"this_property": ["r²SCAN single point with band energies (8 atoms, 400 k-points, bands at 120 k-points): 31 s on 4 vCPUs (AMD EPYC).", "r²SCAN single point with band energies, 4 runs (8 atoms, 400 k-points): from 14 s (bands at 285 k-points) to 21 s (bands at 700 k-points) on 16 vCPUs (AMD EPYC), summing to 72 s.", "BoltzTraP2, band interpolation and Boltzmann transport, 3 runs (8 atoms, 5 bands): from 5 s (120 irreducible k-points) to 6 s (700 irreducible k-points) on 4 vCPUs (Intel Xeon), summing to 17 s.", "Together these used 22 vCPU-minutes."]}}